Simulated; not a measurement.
{"fragment": "CH3CH(CH3)NCH2", "formula": "C4H9N", "face": "NiSi(111)", "about": "Part of a network of reactions for the thermal atomic layer deposition of NiSi on itself. The slab was cut from the crystal at rev-vdW-DF2's lattice (a = 5.156, b = 3.364, c = 5.600 Å), and is 8.2 Å thick, with its lowest 57% of atoms held and Ni and Si outermost. In rev-vdW-DF2 it had the lowest surface energy, by only 1 to 3%, of 39 endings of 9 low-index faces that aren't polar, each in its smallest cell, at chemical potentials midway between those of the film's equilibria with its two neighbouring solids. In rev-vdW-DF2's tests of this slab with Cl, CO and an adatom, a finer k-mesh than the energies' moved an energy of adsorption by up to 0.01 eV (0.8%), a wider cell (where the site was the same) by 0.009 eV (0.7%), and more held layers by 0.03 eV (2.3%), where the percentages are of those energies' mean size.", "method": "Plane-wave PAW DFT. rev-vdW-DF2 made the structures and vibrations, from starts that learned potentials proposed, and r²SCAN+rVV10, optB88-vdW and RPBE are single points on those structures. optB88-vdW is close kin to rev-vdW-DF2, so their agreement shows little, and RPBE has no dispersion, so it binds large fragments too weakly. A star marks what is adsorbed. Each fragment is alone in its cell on a clean face, where a film that grows is crowded and rough. Energies are electronic, with no zero-point energy unless they say so. The slab is Ni42Si48, with its lowest 51 atoms held, in a cell of 1.16 nm² by 25 Å, with a dipole correction. Its k-mesh is 2×2 shifted for structures and 3×3 shifted for energies, which are extrapolated from a Gaussian smearing of 0.2 eV. Each energy had a search for lower electronic states. rev-vdW-DF2's also tested for a magnet, and the other methods have spin only where it found one. Free molecules and solids were relaxed in rev-vdW-DF2 too, in cells and meshes of their own, and each method has one cutoff for them and the slab. Atoms count as bonded within 1.22 times the sum of their covalent radii plus 0.1 Å, and hollows of different stacking aren't told apart. Wavenumbers are with the slab held still, so by the reduced mass the stretch of a bond to one of its atoms is too low, by up to about half where that atom is much the lighter.", "search": "The learned potential PET-MAD relaxed 112 starts, which were made by docking it at random sites. It then tried 96 changes to the lowest. Another learned potential relaxed 144 more starts. DFT relaxed 5 of the proposed structures.", "known_errors": ["Against 9 binding energies of H, O and small molecules on Ru, Rh and Ir, derived from measurements, the mean absolute error was 0.33 eV (29% of the mean size) in rev-vdW-DF2, 0.49 (43%) in r²SCAN+rVV10, 0.33 (29%) in optB88-vdW and 0.29 (25%) in RPBE. In rev-vdW-DF2, all of them were too strong. RPBE's error is mostly that of NH₃ and two alkanes, which it binds too weakly or not at all. In rev-vdW-DF2, 7 differences between them of over 0.2 eV (0.61 on average) were 25% off, and 100% had the right sign. So rev-vdW-DF2 missed our pass mark (0.2 eV and 25%, with differences under 50% off and 85% right in sign). Trends between faces are barely tested. No measured case had a halogen, a precursor or a large ligand, or was on Mo or a compound.", "A random 75 early fragments were searched again, about three times as hard and from another seed. In rev-vdW-DF2 that found a state over 0.1 eV lower (3% of a mean formation energy) in 6 of them, by at most 0.8 eV. The larger ones among them had had about 50 to 65 starts on PET-MAD, where later ones have 112."], "first_starts_that_became_something_else_on_PET-MAD": {"CH3CH(CH3)NCH* + H*": 1}, "adsorption_energy_eV": {"reaction": "CH3CH(CH3)NCH2(g) → CH3CH(CH3)NCH2*", "rev-vdW-DF2": -2.5, "r²SCAN+rVV10": -2.82, "optB88-vdW": -2.51, "RPBE": -1.28, "range": "1.54 eV, 68% of their mean size (0.32 eV without RPBE)", "signs": "agree"}, "formation_energy_eV": {"reaction": "4 CH4(g) + NH3(g) → CH3CH(CH3)NCH2* + 5 H2(g)", "rev-vdW-DF2": 1.67, "r²SCAN+rVV10": 1.89, "optB88-vdW": 1.61, "RPBE": 3.46, "range": "1.85 eV, 86% of their mean size (0.28 eV without RPBE)", "signs": "agree"}, "desorption": {"about": "Whole, by detailed balance with an ideal gas, assuming that every collision sticks with no barrier, on 15 sites a nm². It may react sooner. The adsorbate's atoms vibrate harmonically on a rigid slab, with imaginary modes and those under 50 cm⁻¹ raised to that, which understates the entropy of what is loosely bound.", "°C": [200, 300, 400], "rev-vdW-DF2_zero_point_change_on_adsorbing_eV": 0.06, "free_energy_of_adsorption_at_10_Pa_eV": {"rev-vdW-DF2": [-1.05, -0.75, -0.46], "r²SCAN+rVV10": [-1.36, -1.07, -0.78], "optB88-vdW": [-1.05, -0.76, -0.47], "RPBE": [0.18, 0.47, 0.76]}, "log10_rate_constant_per_s": {"rev-vdW-DF2": [-7.2, -2.7, 0.4], "r²SCAN+rVV10": [-10.6, -5.5, -2.0], "optB88-vdW": [-7.2, -2.7, 0.4], "RPBE": [5.9, 8.1, 9.6], "range": [16.5, 13.6, 11.6], "range_without_RPBE": [3.4, 2.8, 2.4]}}, "in_rev-vdW-DF2": {"bonded": "C to 1 Si; N to 2 Si", "bonds_to_the_slab_Å": {"C1–Si(s)": [1.95], "N4–Si(s)": [1.94, 2.0]}, "own_bonds_Å": {"C1–N4": 1.51, "N4–C5": 1.51, "C5–C7": 1.52, "C5–C11": 1.52}, "bader_charge_e": -1.38, "bader_charges_e": {"C1": -0.35, "N4": -1.45, "C5": 0.29, "C7": 0.01, "C11": 0.01}, "work_function_eV": {"clean": 4.92, "with_it": 4.12}, "largest_move_of_a_slab_atom_Å": 0.23, "wavenumbers_cm-1": "73 79 107 184 213 230 248 269 324 403 513 534 630 735 788 866 903 928 929 1096 1114 1151 1155 1175 1297 1323 1352 1372 1399 1425 1435 1445 1451 2900 2933 2937 2941 2996 3003 3007 3010 3015", "poses_and_their_eV_above_it_on_the_structures_mesh": [["C to 1 Si; N to 2 Si", 0.0], ["C to 1 Si; N to 2 Si", 0.28], ["C to 1 Si; N to 1 Si", 0.29], ["C to 1 Si; N to 1 Ni and 1 Si", 0.39], ["C to 1 Si; N to 2 Si", 0.54]], "structure_Å": "C1 0.00 0.00 1.55; H2 0.63 -0.49 2.30; H3 -0.46 0.90 1.99; N4 -1.09 -0.95 1.11; C5 -1.88 -1.54 2.26; H6 -2.70 -2.09 1.76; C7 -2.50 -0.47 3.14; H8 -3.21 -0.95 3.84; H9 -1.74 0.05 3.75; H10 -3.05 0.27 2.55; C11 -1.04 -2.54 3.05; H12 -0.60 -3.31 2.39; H13 -1.68 -3.05 3.78; H14 -0.23 -2.05 3.60; Si(s) 1.03 0.49 -0.03; Si(s) -2.10 -0.10 -0.31; Si(s) -0.34 -2.23 -0.23"}, "run_times": ["a search for a fragment's poses with the learned potential PET-MAD (104 atoms): 579 s on 16 vCPUs (AMD EPYC).", "relaxations with a learned potential, and not DFT (104 atoms): 32 s on one shared H100.", "rev-vdW-DF2 relaxation of a slab, 6 runs (90 to 104 atoms): 40 to 199 s each on 16 vCPUs (AMD EPYC).", "rev-vdW-DF2 single point on a slab, with a search for lower electronic states, 3 runs (90 to 104 atoms): 27 to 255 s each on 16 vCPUs (AMD EPYC).", "r²SCAN+rVV10 single point on a slab, with a search for lower electronic states, 2 runs (90 to 104 atoms): 126 to 177 s each on 16 vCPUs (AMD EPYC).", "optB88-vdW single point on a slab, with a search for lower electronic states, 2 runs (90 to 104 atoms): 44 to 72 s each on 16 vCPUs (AMD EPYC).", "RPBE single point on a slab, with a search for lower electronic states, 2 runs (90 to 104 atoms): 29 to 35 s each on 16 vCPUs (AMD EPYC).", "rev-vdW-DF2 force constants of an adsorbate by finite differences in the DFT code, 3 runs (104 atoms): 329 to 444 s each on 16 vCPUs (AMD EPYC)."]}